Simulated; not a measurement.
{"fragment": "N2", "formula": "N2", "face": "Cu(111)", "about": "Part of a network of reactions for the thermal atomic layer deposition of Cu on itself. The slab was cut from the crystal at rev-vdW-DF2's lattice (a = 3.608 Å), and is 6.2 Å thick, with its lowest 50% of atoms held. In rev-vdW-DF2's tests of this slab with Cl, CO and an adatom, a finer k-mesh than the energies' moved an energy of adsorption by up to 0.02 eV (1.4%), a wider cell (where the site was the same) by 0.03 eV (2.2%), and more held layers by 0.04 eV (3.0%), where the percentages are of those energies' mean size.", "method": "Plane-wave PAW DFT. rev-vdW-DF2 made the structures and vibrations, from starts that learned potentials proposed, and r²SCAN+rVV10, optB88-vdW and RPBE are single points on those structures. optB88-vdW is close kin to rev-vdW-DF2, so their agreement shows little, and RPBE has no dispersion, so it binds large fragments too weakly. A star marks what is adsorbed. Each fragment is alone in its cell on a clean face, where a film that grows is crowded and rough. Energies are electronic, with no zero-point energy unless they say so. The slab is Cu64, with its lowest 32 atoms held, in a cell of 0.90 nm² by 22.5 Å, with a dipole correction. Its k-mesh is 2×2 shifted for structures and 4×4 shifted for energies, which are extrapolated from a Gaussian smearing of 0.2 eV. Each energy had a search for lower electronic states. rev-vdW-DF2's also tested for a magnet, and the other methods have spin only where it found one. Free molecules and solids were relaxed in rev-vdW-DF2 too, in cells and meshes of their own, and each method has one cutoff for them and the slab. Atoms count as bonded within 1.22 times the sum of their covalent radii plus 0.1 Å, and hollows of different stacking aren't told apart. Wavenumbers are with the slab held still, so by the reduced mass the stretch of a bond to one of its atoms is too low, by up to about half where that atom is much the lighter.", "search": "The learned potential PET-MAD relaxed 40 starts, which were made by docking it at random sites. It then tried 16 changes to the lowest. Another learned potential relaxed 48 more starts. DFT relaxed 5 of the proposed structures.", "known_errors": ["Against 9 binding energies of H, O and small molecules on Ru, Rh and Ir, derived from measurements, the mean absolute error was 0.33 eV (29% of the mean size) in rev-vdW-DF2, 0.49 (43%) in r²SCAN+rVV10, 0.33 (29%) in optB88-vdW and 0.29 (25%) in RPBE. In rev-vdW-DF2, all of them were too strong. RPBE's error is mostly that of NH₃ and two alkanes, which it binds too weakly or not at all. In rev-vdW-DF2, 7 differences between them of over 0.2 eV (0.61 on average) were 25% off, and 100% had the right sign. So rev-vdW-DF2 missed our pass mark (0.2 eV and 25%, with differences under 50% off and 85% right in sign). Trends between faces are barely tested. No measured case had a halogen, a precursor or a large ligand, or was on Mo or a compound.", "A random 75 early fragments were searched again, about three times as hard and from another seed. In rev-vdW-DF2 that found a state over 0.1 eV lower (3% of a mean formation energy) in 6 of them, by at most 0.8 eV. The larger ones among them had had about 50 to 65 starts on PET-MAD, where later ones have 112."], "adsorption_energy_eV": {"reaction": "N2(g) → N2*", "rev-vdW-DF2": -0.07, "r²SCAN+rVV10": -0.1, "optB88-vdW": -0.1, "RPBE": 0.06, "range": "0.16 eV, of values near zero (0.03 eV without RPBE)", "signs": "differ, but only by RPBE's"}, "formation_energy_eV": {"reaction": "2 NH3(g) → N2* + 3 H2(g)", "rev-vdW-DF2": 1.62, "r²SCAN+rVV10": 1.89, "optB88-vdW": 1.44, "RPBE": 1.67, "range": "0.45 eV, 27% of their mean size (0.45 eV without RPBE)", "signs": "agree"}, "desorption": {"about": "Whole, by detailed balance with an ideal gas, assuming that every collision sticks with no barrier, on 15 sites a nm². It may react sooner. The adsorbate's atoms vibrate harmonically on a rigid slab, with imaginary modes and those under 50 cm⁻¹ raised to that, which understates the entropy of what is loosely bound.", "°C": [200, 300, 400], "rev-vdW-DF2_zero_point_change_on_adsorbing_eV": 0.02, "free_energy_of_adsorption_at_10_Pa_eV": {"rev-vdW-DF2": [0.78, 0.95, 1.11], "r²SCAN+rVV10": [0.75, 0.92, 1.08], "optB88-vdW": [0.75, 0.92, 1.08]}, "log10_rate_constant_per_s": {"rev-vdW-DF2": [12.5, 12.5, 12.4], "r²SCAN+rVV10": [12.2, 12.2, 12.2], "optB88-vdW": [12.2, 12.2, 12.2], "range": [0.3, 0.3, 0.2]}, "unbound_at_this_structure_or_too_weakly_bound_for_a_rate_in": ["RPBE"]}, "in_rev-vdW-DF2": {"bonded": "no bond to the slab", "bonds_to_the_slab_Å": "none, and the nearest contact is 3.48 Å", "own_bonds_Å": {"N1–N2": 1.1}, "bader_charge_e": -0.02, "bader_charges_e": {"N1": -0.02, "N2": -0.0}, "work_function_eV": {"clean": 5.02, "with_it": 4.97}, "largest_move_of_a_slab_atom_Å": 0.01, "wavenumbers_cm-1": "38i 6 11 17 40 2346", "poses_and_their_eV_above_it_on_the_structures_mesh": [["N to 1 Cu", 0.0], ["no bond to the slab", 0.0]], "structure_Å": "N1 0.00 0.00 3.43; N2 -0.52 -0.87 3.86"}, "run_times": ["a search for a fragment's poses with the learned potential PET-MAD (66 atoms): 109 s on 16 vCPUs (AMD EPYC).", "relaxations with a learned potential, and not DFT (66 atoms): 3 s on one shared H100.", "rev-vdW-DF2 relaxation of a slab, 6 runs (64 to 66 atoms): 33 to 377 s each on 16 vCPUs (AMD EPYC, Intel Xeon).", "rev-vdW-DF2 single point on a slab, with a search for lower electronic states, 4 runs (64 to 66 atoms): 61 to 569 s each on 16 vCPUs (AMD EPYC, Intel Xeon).", "r²SCAN+rVV10 single point on a slab, with a search for lower electronic states, 2 runs (64 to 66 atoms): 156 to 160 s each on 16 vCPUs (AMD EPYC).", "optB88-vdW single point on a slab, with a search for lower electronic states, 2 runs (64 to 66 atoms): 51 to 99 s each on 16 vCPUs (AMD EPYC, Intel Xeon).", "RPBE single point on a slab, with a search for lower electronic states, 2 runs (64 to 66 atoms): 42 to 120 s each on 16 vCPUs (AMD EPYC, Intel Xeon).", "rev-vdW-DF2 force constants of an adsorbate by finite differences in the DFT code (66 atoms): 190 s on 16 vCPUs (AMD EPYC)."]}